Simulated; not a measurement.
{"formula": "Ti2CP", "space_group": "P6_3/mmc", "property": "plasma frequency and Fermi velocity", "method": {"name": "r²SCAN", "program": "The DFT code and BoltzTraP2 26.3.1", "known_error": "In our tests on 28 metals, its plasma frequencies missed the measured ones by 13% in the median and were mostly too high, most of all in the magnets Fe and FeSn, at 1.7 and 2.6 times the measured."}, "notes": ["BoltzTraP2 interpolated the bands from 192 irreducible k-points. The sums over the Fermi surface are at 300 K, without spin–orbit coupling. The plasma frequency is Drude's, unscreened. All electrons are taken to have one mean free path λ, which isn't calculated. Correlations that make electrons heavier are left out."], "structure": {"cell": {"a": 3.198, "c": 11.387}, "sites": [["Ti", "4f", "1/3", "2/3", 0.6021], ["C", "2a", 0, 0, 0], ["P", "2c", "1/3", "2/3", 0.25]], "relaxed_in": "r²SCAN", "starting_structure": "a calculated one, made by putting other elements into a structure from the Materials Project or the Crystallography Open Database and relaxing it with the learned potential PET-OMat"}, "values": {"plasma_frequency_eV": 4.24, "rms_fermi_velocity_1e5_m_per_s": 3.67, "resistivity_times_mean_free_path_1e-16_ohm_m2": 10.8, "lowest_plasma_frequency_eV": 3.45, "highest_plasma_frequency_eV": 4.59, "resistivity_times_mean_free_path_along_best_axis_1e-16_ohm_m2": 9.37, "resistivity_times_mean_free_path_along_worst_axis_1e-16_ohm_m2": 15.8}, "ground_state": {"method": "r²SCAN", "program": "dft", "energy_above_hull_meV_per_atom": 20, "magnetic_order": "none"}, "notes_on_the_results": {"notes": ["The plasma frequency is 4.59 eV in the ab plane and 3.45 along c, with a root mean square of 4.24. On their own k-mesh, these sums have 0.64 states per eV and atom at the Fermi level.", "The resistivity times λ is 9.37 × 10⁻¹⁶ Ω m² in the ab plane and 15.8 along c, with a harmonic mean of 10.8."]}, "run_times": {"this_property": ["r²SCAN single point with band energies, 2 runs (8 atoms, 576 k-points): 13 s (bands at 81 k-points) and 15 s (bands at 192 k-points) on 4 vCPUs (AMD EPYC).", "r²SCAN single point with band energies (8 atoms, 576 k-points, bands at 320 k-points): 8 s on 16 vCPUs (AMD EPYC).", "BoltzTraP2, band interpolation and Boltzmann transport, 2 runs (8 atoms, 7 bands): 5 s (81 irreducible k-points) and 5 s (192 irreducible k-points) on 4 vCPUs (AMD EPYC).", "Together these used 4.7 vCPU-minutes."]}}